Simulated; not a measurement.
{"formula": "MgSc2S3", "space_group": "Pnma", "property": "orbital make-up of the electronic states", "method": {"name": "r²SCAN, with Löwdin's projections of the states", "program": "our DFT code", "known_error": "In our tests on 61 crystals, our DFT code and VASP agreed within 0.05 eV on a centre and 1 point on a share nine times in ten, but another choice of orbitals often changes a share by 10 to 60% of itself, and typically moves a centre by 0.1 eV, or by 0.3 for an early metal's d and 0.7 for a metal's p."}, "notes": ["Our DFT code projects the states on free atoms' orbitals, made orthogonal by Löwdin's method, and our own script averages over energy, so counts and shares are approximate.", "A shell's centre is the mean energy of the middle 80% of its filled states, over all its element's atoms, and its marks are the means around their 10% and 90% points. Its count includes its share of the bonds, so a formally empty shell has one too.", "Energies are from the Fermi level, and states are counted down to −17 eV. A shell may have gaps between its marks, so its centre is a mean and needn't be a level. Weight in a distant band can pull a mark far out, and the centre too.", "Densities of states are of both spins, and are converged to about 5%, except beside narrow peaks and in dips. Those at the Fermi level are averaged over about 0.1 eV, so beside a steep edge they take in its tail.", "The rest of the states lies in shells that aren't named, such as most elements' outer s, or in no orbital, as between the atoms. Most metals' empty p shells aren't projected on, so their neighbours' counts and shares take in part of that weight.", "The d shell of Sc is wide enough to take in part of the neighbours' states, so its weight in the filled states and at the Fermi level can be too high."], "caution": "The crystal's structure or ground state is in some doubt; see the notes after the results.", "values": {"filled_shells": {"Sc 3d": {"electrons_per_atom": 2.0, "centre_eV": null, "lower_mark_eV": null, "upper_mark_eV": -0.2}, "S 3p": {"electrons_per_atom": 5.0, "centre_eV": -5.64, "lower_mark_eV": -7.3, "upper_mark_eV": -4.4}}, "states_at_the_fermi_level_per_eV_per_atom": 0.36, "mean_states_per_eV_per_atom_in_ranges_from_the_fermi_level": {"−1.5 to 0 eV": 0.22, "−0.3 to 0 eV": 0.33, "0 to 0.3 eV": 0.42, "0 to 1.5 eV": 0.86}, "shares_at_the_fermi_level_percent": {"Sc 3d": 83, "S 3p": 7, "the rest": 11}, "states_at_the_fermi_level_per_eV_per_atom_of_its_element": {"Sc 3d": 0.89, "S 3p": 0.048}}, "structure": {"cell": {"a": 7.365, "b": 5.198, "c": 11.09}, "sites": [["Mg", "4c", 0.1218, 0.25, 0.0833], ["Sc", "4c", 0.1174, 0.25, 0.419], ["Sc", "4c", 0.1223, 0.25, 0.7458], ["S", "4c", 0.3655, 0.25, 0.9197], ["S", "4c", 0.3714, 0.25, 0.2498], ["S", "4c", 0.3789, 0.25, 0.5813]], "relaxed_in": "r²SCAN", "starting_structure": "a calculated one from the Alexandria database"}, "ground_state": {"method": "r²SCAN", "program": "our DFT code", "energy_above_hull_meV_per_atom": 67, "magnetic_order": "none"}, "notes_on_the_results": {"notes": ["Part of Sc 3d lies far down, among the s bands, which pull its lower mark down to −10.3 eV, and can pull its centre too, which comes out at −3.65 eV, so neither is given as a value.", "Within 1.5 eV of the Fermi level the density of states, per eV and atom and averaged over about 0.1 eV, is highest (1.51) at the upper end of that range. Within 1.5 eV of the Fermi level it is lowest (0.068) at the lower end of that range.", "The remaining notes are on the crystal's structure and ground state.", "Another structure of this formula, one from OQMD in space group P-3m1, lies 44 meV per atom below the crystal."]}, "run_times": {"this_property": ["Our DFT code, r²SCAN single point with density of states (24 atoms, 140 k-points, 702-point k-mesh for the density of states): 92 s on 16 vCPUs (Intel Xeon)."]}}